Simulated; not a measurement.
{"formula": "RaGdMn2O5", "space_group": "P4/mmm", "property": "plasma frequency and Fermi velocity", "method": {"name": "r²SCAN+U (U = 1.7 eV on Mn)", "program": "The DFT code and BoltzTraP2 26.3.1", "known_error": "In our tests on 28 metals, its plasma frequencies missed the measured ones by 13% in the median and were mostly too high, most of all in the magnets Fe and FeSn, at 1.7 and 2.6 times the measured."}, "notes": ["BoltzTraP2 interpolated the bands from 405 irreducible k-points. The sums over the Fermi surface are at 300 K, without spin–orbit coupling. The plasma frequency is Drude's, unscreened. All electrons are taken to have one mean free path λ, which isn't calculated. Correlations that make electrons heavier are left out.", "These figures depend on the U, and this method can leave a real Mott insulator metallic.", "These are the figures of the magnetic order that is given, and can change much with that order.", "The remaining notes are on the crystal's structure and ground state.", "Nearly all the compounds of Ra from which the hull is built are copies of like elements' compounds, so a missing competing phase is likelier than usual.", "r²SCAN+U can choose the wrong magnetic order, or give one to a crystal that really has none."], "caution": "Some of these results are doubtful; see the notes after them.", "structure": {"cell": {"a": 3.977, "c": 7.703}, "sites": [["Ra", "1a", 0, 0, 0], ["Gd", "1b", 0, 0, 0.5], ["Mn", "2h", 0.5, 0.5, 0.2668], ["O", "1c", 0.5, 0.5, 0], ["O", "4i", 0, 0.5, 0.3141]], "relaxed_in": "r²SCAN+U (U = 1.7 eV on Mn)", "starting_structure": "a calculated one, made by putting other elements into a structure from the Materials Project or the Crystallography Open Database, with its cell estimated from like compounds, by learned potentials and a fit to DFT's volumes"}, "values": {"plasma_frequency_eV": 2.62, "rms_fermi_velocity_1e5_m_per_s": 6.46, "resistivity_times_mean_free_path_1e-16_ohm_m2": 46.3, "lowest_plasma_frequency_eV": 0.02, "highest_plasma_frequency_eV": 3.2, "resistivity_times_mean_free_path_along_best_axis_1e-16_ohm_m2": 30.9, "resistivity_times_mean_free_path_along_worst_axis_1e-16_ohm_m2": null, "spin_polarisation_of_current_percent": 0}, "ground_state": {"method": "r²SCAN+U", "program": "dft", "energy_above_hull_meV_per_atom": 0, "magnetic_order": "ferrimagnetic", "kind_of_order_is_decided_in_this_method": false}, "notes_on_the_results": {"notes": ["The plasma frequency is 3.20 eV in the ab plane and 0.02 along c, with a root mean square of 2.62.", "The resistivity times λ is 30.9 × 10⁻¹⁶ Ω m² in the ab plane and over 100000 along c, with a harmonic mean of 46.3. A product of over 999 isn't given as a value, since it is only rough, and the k-mesh's noise can make it far too low.", "The mean plasma frequency is 1.85 eV for the majority spin and 1.85 eV for the minority spin, which add in squares. In these sums the two spins have 0.04 and 0.04 states per eV and atom, with root-mean-square velocities of 6.40 and 6.52 × 10⁵ m/s. With one relaxation time, the current's spin polarisation is 0%.", "A plasma frequency under 0.2 eV may be mostly the k-mesh's noise.", "The remaining notes are on the crystal's structure and ground state.", "The magnetic order is undecided, since most of the net moment is that of Gd spins, alone or in chains or layers, on which the other spins' couplings largely cancel, and no order was obtained that differs only in that these alternate.", "The crystal comes out as a metal with its U, which suits insulators: a U favours moments, and an order of charges or orbitals that would open a gap can be missed."]}, "run_times": {"this_property": ["r²SCAN+U single point with band energies, 5 runs (9 atoms, 810 k-points, spin-polarised): from 48 s (bands at 72 k-points) to 2.5 min (bands at 405 k-points) on 16 vCPUs (Intel Xeon), summing to 8.0 min.", "BoltzTraP2, band interpolation and Boltzmann transport, 3 runs (9 atoms, 2 bands): from 3 s (72 irreducible k-points) to 4 s (405 irreducible k-points) on 4 vCPUs (Intel Xeon), summing to 10 s.", "Together these used 2.2 vCPU-hours."]}}